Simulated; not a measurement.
{"formula": "VMo0.5P0.5O5", "space_group": "P4/n", "property": "random alloy", "of": {"alloy": "VMo1-xPxO5", "x": 0.5}, "method": {"name": "r²SCAN+U+rVV10 (U = 1 eV on V and 2.7 eV on Mo) on a special quasirandom cell of 112 atoms, at 0 K and without the entropy of mixing; the gap is HSE06's without spin–orbit coupling, from that cell's highest filled level to its lowest empty one", "program": "The DFT code, and icet 4.0 for the arrangement", "known_error": "In our tests on seven magnetic oxides of Ti or V, HSE06's gap was 0.9 to 2.2 eV wider than the measured one."}, "notes": ["The gap is that of one small arrangement, whose outermost levels may lie on a few atoms, so it can differ in a larger cell.", "In our tests two codes' mixing energies differed by up to 1.3 meV per atom, which here would be 0.04 eV in the interaction parameter.", "HSE06 can hold up the moments of an open d shell, and open a false gap in a compound that is really a metal, or make a real gap far too wide.", "The distances are means over each shared site's 4 nearest atoms.", "The formation energy is relative to V's fitted energy, Mo's fitted energy, black P (measured enthalpies usually start from red P or else from white P, which lies higher) and O₂'s fitted energy."], "caution": "Some of these results are doubtful; see the notes after them.", "structure": {"origin_choice": 2, "cell": {"a": 6.253, "c": 4.24}, "sites": [["V", "2c", 0.25, 0.25, 0.3212], [{"Mo": 0.5, "P": 0.5}, "2a", 0.25, 0.75, 0], ["O", "2c", 0.25, 0.25, 0.6963], ["O", "8g", 0.0427, 0.694, 0.7753]], "relaxed_in": "r²SCAN+U+rVV10", "starting_structure": "one between the relaxed VMoO5 and VO(PO4), both begun in the structure of VMoO5, which is a measured one from the Crystallography Open Database"}, "values": {"band_gap_eV": 1.79, "mixing_energy_meV_per_atom": 23.1, "interaction_parameter_eV_per_shared_site": 0.648, "formation_energy_eV_per_atom": -2.23, "net_spin_moment_μB_per_atom": null, "mean_sizes_of_spin_moments_in_atomic_spheres_μB": {"V": 0.34}, "density_g_per_cm3": 3.89, "volume_Å3_per_atom": 11.84, "volume_above_vegards_law_percent": 0.5, "mean_nearest_neighbour_distances_Å": {"Mo–O": 1.76, "P–O": 1.54}}, "ground_state": {"method": "r²SCAN+U+rVV10", "program": "dft", "energy_above_hull_meV_per_atom": 34}, "notes_on_the_results": {"notes": ["Among measured and predicted phases the hull is of VO(PO4) (P4/n) and another form of VMoO5 (P4/n), and lies 11 meV per atom below the end members in this structure, from which the mixing energy is taken.", "The cell's spins were started in the antiferromagnetic order that was found for VMoO5, with its ions' orbitals filled as in the end members. No other start was tried, so a lower state may exist, and a real alloy's spins may be disordered. The mixing energy is taken from each end member's own lowest state, which for VO(PO4) has no moments.", "r²SCAN+U+rVV10 can choose the wrong magnetic order for an end member, or give one to a crystal that really has none.", "A U can give moments to a compound with one d electron that really has none, as it does the metal SrVO₃, and VO₂, whose ions really pair. An end member here has similarly small moments, so the alloy's values may share that doubt.", "The structure is the supercell's average, in VMoO5's symmetry, and the atoms lie up to 0.27 Å from its sites. A learned potential took the relaxation's first steps, and DFT finished it.", "The cell's net moment of 0.02 μB per atom doesn't count as a value, since it may depend on this one arrangement, and on how its spins were started."]}, "run_times": {"this_property": ["r²SCAN+U+rVV10 single point, 12 runs (14 atoms): from 7 s (48 k-points, light settings) to 14 s (48 k-points, spin-polarised, light settings) on 4 vCPUs (AMD EPYC), summing to 2.2 min.", "r²SCAN+U+rVV10 single point, 8 runs (spin-polarised): from 6 s (28 atoms, 36 k-points, light settings) to 24 s (28 atoms, 32 k-points, light settings) on 16 vCPUs, summing to 90 s.", "r²SCAN+U+rVV10 search for the lowest filling of the orbitals, 3 runs (14 atoms, 16 k-points, spin-polarised, light settings): 12 to 27 s each on 4 vCPUs (AMD EPYC), summing to 63 s.", "r²SCAN+U+rVV10 relaxation, 3 runs (14 atoms, spin-polarised): from 6 s (48 k-points, 2 steps) to 17 s (48 k-points, 9 steps) on 16 vCPUs (AMD EPYC), summing to 30 s.", "r²SCAN+U+rVV10 single point with band energies, 3 runs (14 atoms, 192 k-points, spin-polarised): from 11 s (bands at 16 k-points) to 12 s (bands at 11 k-points) on 16 vCPUs (AMD EPYC), summing to 35 s.", "The learned potential PET-OMat, first guess at the structure, which DFT may not use (14 atoms): 9 s on 4 vCPUs (AMD EPYC).", "r²SCAN+U+rVV10 single point, 2 runs (14 atoms, spin-polarised): 9 s (72 k-points) and 10 s (48 k-points) on 4 vCPUs (AMD EPYC).", "r²SCAN+U+rVV10 single point (112 atoms, 3×3×3 k-mesh, spin-polarised): 5.6 min on 16 vCPUs (AMD EPYC).", "r²SCAN+U+rVV10 relaxation, 4 runs (14 atoms): from 10 s (54 k-points, 2 steps) to 19 s (48 k-points, 9 steps) on 4 vCPUs (AMD EPYC), summing to 58 s.", "r²SCAN+U+rVV10 relaxation, 2 runs: 8 s (14 atoms, 216 k-points, 2 steps) and 4.7 min (112 atoms, 12 k-points, spin-polarised, 6 steps) on 16 vCPUs (AMD EPYC).", "r²SCAN+U+rVV10 single point with band energies, 4 runs: from 8 s (14 atoms, 216 k-points, bands at 68 k-points) to 16 min (112 atoms, 3×3×3 k-mesh, bands at 123 k-points, spin-polarised) on 16 vCPUs (AMD EPYC), summing to 29 min.", "r²SCAN+U+rVV10 single point with band energies (14 atoms, 216 k-points, bands at 13 k-points): 11 s on 4 vCPUs (AMD EPYC).", "The learned potential PET-OMat, relaxations of the shaken end members, with the choice of their supercell (112 atoms): 59 s on 4 vCPUs (Intel Xeon).", "icet and the learned potential PET-OMat, search for a special quasirandom structure, and its relaxation to start DFT from (112 atoms): 94 s on 4 vCPUs (Intel Xeon).", "r²SCAN+U+rVV10 relaxation, unconverged (112 atoms, 12 k-points, spin-polarised, 6 steps): 10 min on 16 vCPUs (AMD EPYC).", "HSE06 single point with band energies (112 atoms, 4 k-points, bands at 3 k-points, spin-polarised): 4.3 min on 32 vCPUs (AMD EPYC).", "Together these used 17 vCPU-hours.", "Its runs, timed or not, include those on its pure end members."]}}